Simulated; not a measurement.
{"formula": "TbScGe2O7", "space_group": "C2", "property": "relaxed structure and formation energy", "method": {"name": "r²SCAN", "program": "our DFT code", "known_error": "On compounds of trivalent lanthanides with 4f in the core in our tests, it missed measured volumes by 1.5% and five formation enthalpies by 0.1 eV per atom on average. Its competing phases and elements may have used any of our builds. Put on one zero, their energies agreed within 0.13 meV per atom in nine of ten, but about one magnetic run in fifty ended in another state."}, "notes": ["A learned potential took the relaxation's first steps, and DFT finished it. No distortion of lower symmetry was looked for, except any that an order of spins or orbitals brings, so the crystal may be unstable against one.", "The hull is built from a list of measured and predicted phases of these elements, in the same method. Most of those were relaxed by a learned potential and then loosely by DFT, which in a few left the potential's cell as it was.", "A label such as O1 counts that element's sites, in the structure's order.", "Our list of phases has no other structure of this formula, so none was compared.", "Tb is calculated as trivalent, with its 4f electrons held in the core, so their moment and levels are left out. Its PAW file is pslibrary's, regenerated with an added f projector that was set by agreement with VASP.", "Holding 4f in the core leaves false steps in formation energy from one lanthanide to the next. In our tests against measurement, and relative to La₂O₃, the sesquioxides in plain r²SCAN are bound too weakly by 0.4 eV for each Pr, 0.25 for Nd and 0.1 for Sm, and too strongly by up to 0.1 for Tb to Er and 0.2 for Tm. Gd's and Lu's, with 4f in the valence, are 0.15 and 0.2 too weak on that scale. The steps are smaller in alloys. The energy above the hull mostly cancels these steps. A frozen 4f shell overstates the lanthanides' contraction. In our r²SCAN tests against measured cells, insulators' volumes were typically 2% too large with Pr or Nd and 1 to 2% too small with Dy to Tm, against 0.5% too large with Y, La or Lu. Tb's filled 4f level can really lie above the anions' bands, and narrow the gap greatly. Tb₂O₃'s measured optical gap is 3.8 eV (quoted by Gillen et al., arXiv:1208.0503), while in our test HSE06 gave 5.1 with Tb's 4f shell frozen.", "The gap in r²SCAN is usually too narrow, unless a real 4f level lies inside it."], "structure": {"cell": {"a": 6.846, "b": 8.821, "c": 4.879, "beta": 101.25}, "sites": [["Tb", "2a", 0, 0, 0], ["Sc", "2a", 0, 0.607, 0], ["Ge", "4c", 0.2279, 0.2902, 0.415], ["O", "2b", 0, 0.2299, 0.5], ["O", "4c", 0.1033, 0.7979, 0.2687], ["O", "4c", 0.2132, 0.4565, 0.2181], ["O", "4c", 0.2361, 0.6344, 0.792]], "relaxed_in": "r²SCAN", "before_relaxation": {"source": "a calculated one from the Alexandria database", "space_group": "C2", "cell": {"a": 6.89, "b": 8.947, "c": 4.931, "beta": 101.51}, "sites": [["Tb", "2a", 0, 0, 0], ["Sc", "2a", 0, 0.6093, 0], ["Ge", "4c", 0.2272, 0.2927, 0.4121], ["O", "2b", 0, 0.2318, 0.5], ["O", "4c", 0.1023, 0.8, 0.2701], ["O", "4c", 0.2127, 0.459, 0.2162], ["O", "4c", 0.2384, 0.6373, 0.7962]]}}, "values": {"formation_energy_eV_per_atom": -2.807, "energy_above_hull_meV_per_atom": 5, "band_gap_eV": 4.75, "gap_is_direct": true, "least_direct_gap_eV": 4.75, "density_g_per_cm3": 5.3, "volume_Å3_per_atom": 13.14, "magnetic_order_without_4f_moments": "none", "dimensions_of_bonding": 3, "is_polar": true, "nearest_neighbours_Å": {"Ge–O": 1.74, "Sc–O": 2.08, "Tb–O": 2.23}, "neighbours": {"Tb": "6 O (2 at 2.23, 2 at 2.24 and 2 at 2.44 Å) [2 more O at 3.17 Å]", "Sc": "6 O (2 at 2.08, 2 at 2.10 and 2 at 2.17 Å)", "Ge": "4 O (1 at 1.74, 2 at 1.75 and 1 at 1.77 Å) [GeO₄ tetrahedron, angles 97 to 115°]", "O1": "2 Ge at 1.77 Å (145° apart)", "O2, O3 and O4": "1 Ge at 1.74 to 1.75 Å, 1 Sc at 2.08 to 2.17 Å and 1 Tb at 2.23 to 2.44 Å"}, "shortest_distances_of_other_pairs_Å": {"Ge–Ge": 3.38, "Sc–Ge": 3.41, "Tb–Ge": 3.44, "Tb–Sc": 3.47}, "lowest_mixture_of_other_formulas": [{"formula": "Sc2Ge2O7", "space_group": "Fd-3m", "share_of_atoms": 0.5, "formation_energy_eV_per_atom": -2.771, "structure_is_from": "the Materials Project"}, {"formula": "Tb2Ge2O7", "space_group": "P4_12_12", "share_of_atoms": 0.5, "formation_energy_eV_per_atom": -2.853, "structure_is_from": "the Materials Project"}], "energy_above_that_mixture_meV_per_atom": 5}, "notes_on_the_results": {"notes": ["Through its 6 O, Tb shares edges with 3 Sc, and corners with 6 Ge. Through its 6 O, Sc shares edges with 3 Tb, and corners with 6 Ge. Through its 4 O, Ge shares corners with 3 Tb, 3 Sc and 1 Ge (Ge–O–Ge 145°).", "The formation energy is relative to hcp Tb (taken without spin, though weak 5d moments would lower that metal by about 20 meV per atom in r²SCAN with 4f frozen), hcp Sc (ferromagnetic in r²SCAN, unlike the real metal; the moments lower that metal by about 40 meV per Sc atom), diamond Ge and O₂ molecules.", "No moments survive from a start with parallel spins.", "The band gap is direct, at Γ."]}, "run_times": {"relaxation_and_ground_state": ["The learned potential PET-OMat, first guess at the structure, which DFT may not use (11 atoms): 7 s on 4 vCPUs (Intel Xeon).", "Our DFT code, r²SCAN single point, 2 runs (11 atoms): 24 s (75 k-points, spin-polarised) and 33 s (288 k-points) on 4 vCPUs (Intel Xeon).", "Our DFT code, r²SCAN relaxation (11 atoms, 75 k-points, 5 steps): 19 s on 4 vCPUs (Intel Xeon).", "Our DFT code, r²SCAN single point with band energies (11 atoms, 75 k-points, bands at 131 k-points): 8 s on 16 vCPUs (Intel Xeon).", "Our DFT code, r²SCAN single point with band energies (11 atoms, 75 k-points, bands at 5 k-points): 12 s on 4 vCPUs (Intel Xeon).", "Together these used 8.5 vCPU-minutes."]}}